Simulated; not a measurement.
{"formula": "Co2PuCl8", "space_group": "P-1", "property": "relaxed structure and formation energy", "method": {"name": "r²SCAN+U+rVV10 (U = 2.3 eV on Co)", "program": "dft", "known_error": "On oxides and halides with a U in our tests, it missed measured formation enthalpies by 0.03 eV per atom and volumes by 2% on average."}, "notes": ["A learned potential took the relaxation's first steps, and DFT finished it. No distortion of lower symmetry was looked for, except any that an order of spins or orbitals brings, so the crystal may be unstable against one.", "The values with spin–orbit coupling rest on a further run, with no atom moved and the spins started along c. All the others leave it out. With Pa to Cm we haven't tested the coupling's effect on the formation energy against measurement, and it can differ much between functionals and between programs.", "The hull is built from a list of measured and predicted phases of these elements, in the same method. Most of those were relaxed by a learned potential and then loosely by DFT, which in a few left the potential's cell as it was.", "The energies of the metals with a U, and of O₂, F₂ and Cl₂, each have a shift that is fitted to measured formation enthalpies.", "The density takes Pu's mass number as 244.", "A label such as Co1 counts that element's sites, in the structure's order.", "Our list of phases has no other structure of this formula, so none was compared.", "A partly filled 5f shell has several states in r²SCAN, and a calculation can end in one that is up to 0.1 eV per atom above the lowest, with another gap and another ranking of the magnetic orders.", "The moments on plutonium are the spins alone, without the orbital moment, which opposes the spin and is usually as large or larger. The real moments on plutonium, and their order, may be quite different, or they may vanish.", "Plutonium has no stable isotope, so this crystal is radioactive.", "r²SCAN+U+rVV10 can choose the wrong magnetic order, or give one to a crystal that really has none.", "With a U, an order of the d orbitals can distort a crystal far more than it really does."], "caution": "Some of these results are doubtful; see the notes after them.", "structure": {"cell": {"a": 6.29, "b": 7.964, "c": 10.402, "alpha": 91.37, "beta": 100.84, "gamma": 104.15}, "sites": [["Co", "2i", 0.2488, 0.0644, 0.4372], ["Co", "2i", 0.2492, 0.4408, 0.064], ["Pu", "2i", 0.2536, 0.7456, 0.7477], ["Cl", "2i", 0.0058, 0.431, 0.8443], ["Cl", "2i", 0.0273, 0.8327, 0.9126], ["Cl", "2i", 0.1294, 0.3391, 0.4227], ["Cl", "2i", 0.1445, 0.0601, 0.6555], ["Cl", "2i", 0.3584, 0.7902, 0.4922], ["Cl", "2i", 0.3651, 0.0158, 0.2288], ["Cl", "2i", 0.4798, 0.5128, 0.7261], ["Cl", "2i", 0.4997, 0.2882, 0.9931]], "relaxed_in": "r²SCAN+U+rVV10 (U = 2.3 eV on Co)", "before_relaxation": {"source": "a calculated one from the Alexandria database", "space_group": "C2/c", "cell": {"a": 18.278, "b": 8.446, "c": 12.164, "beta": 129.62}, "sites": [["Co", "8f", 0.0876, 0.2468, 0.0328], ["Pu", "4e", 0, 0.9927, 0.25], ["Cl", "8f", 0.0638, 0.2286, 0.6735], ["Cl", "8f", 0.0871, 0.2211, 0.2175], ["Cl", "8f", 0.1548, 0.4625, 0.0523], ["Cl", "8f", 0.1573, 0.0332, 0.0213]]}}, "values": {"formation_energy_eV_per_atom": -1.468, "energy_above_hull_meV_per_atom": 47, "band_gap_eV": 0.85, "gap_is_direct": false, "least_direct_gap_eV": 0.9, "density_g_per_cm3": 4.33, "volume_Å3_per_atom": 22.5, "magnetic_order": "ferrimagnetic", "kind_of_order_is_decided_in_this_method": false, "net_moment_μB_per_formula_unit": 4.0, "formation_energy_with_spin_orbit_eV_per_atom": -1.477, "band_gap_with_spin_orbit_eV": 0.93, "dimensions_of_bonding": 2, "is_polar": false, "nearest_neighbours_Å": {"Co–Cl": 2.42, "Pu–Cl": 2.61}, "neighbours": {"Co1 and Co2": "6 Cl at 2.42 to 2.50 Å [CoCl₆ octahedron, angles 82 to 106°]", "Pu": "8 Cl at 2.61 to 2.92 Å", "Cl1, Cl4, Cl5 and Cl8": "2 Co at 2.42 to 2.50 Å (92 to 94° apart) and 1 Pu at 2.87 to 2.92 Å", "Cl2, Cl3, Cl6 and Cl7": "1 Co at 2.46 to 2.48 Å and 1 Pu at 2.61 to 2.64 Å"}, "shortest_distances_of_other_pairs_Å": {"Co–Co": 3.52, "Co–Pu": 3.98}, "lowest_mixture_of_other_formulas": [{"formula": "CoCl2", "space_group": "R-3m", "share_of_atoms": 0.545, "formation_energy_eV_per_atom": -1.06, "structure_is_from": "the Materials Project"}, {"formula": "PuCl4", "space_group": "C2/c", "share_of_atoms": 0.455, "formation_energy_eV_per_atom": -2.061, "structure_is_by_analogy": true}], "energy_above_that_mixture_meV_per_atom": 47}, "notes_on_the_results": {"notes": ["The crystal's relaxation moved far from the starting structure.", "The crystal's relaxation began in space group C2/c with 22 atoms in the primitive cell, and didn't keep that symmetry.", "Through its 6 Cl, each Co shares edges with 2 Co and 3 Pu. Through its 8 Cl, Pu shares edges with 6 Co.", "The strongest bonds, judged by their lengths, form layers, and the shortest contact between those is Cl–Cl at 3.31 Å.", "The formation energy is relative to Co's fitted energy, distorted δ-Pu (not its usual form, antiferromagnetic in r²SCAN+rVV10, unlike the real metal) and Cl₂'s fitted energy.", "The magnetic order is undecided, since the lowest states are too close to rank with confidence.", "Occupations of the d shells' natural orbitals, out of 1 for each spin, with U = 2.3 eV on Co: Co1, majority 1.00 × 5 and minority 0.99 × 2, 0.14, 0.13, 0.03; Co2, majority 1.00 × 5 and minority 0.99 × 2, 0.15, 0.12, 0.03.", "The electrons with a U may settle in several states, and this is the lowest that a search found in this cell. The orbitals with a U have less symmetry than the starting structure, and the atoms were free to follow.", "The band gap is indirect, from a point near k = (−0.15, 0.06, 0.02) to the zone-boundary point k = (0, 0.5, −0.5). Both edges of the gap belong to the majority spin. The least direct gap within one spin lies at a point near k = (0.16, 0.38, 0.39). r²SCAN puts the filled 5f levels of plutonium too high and the empty ones too low, so the real gap may be much wider than r²SCAN's, as it was by 1.5 to 2 eV in our tests of three dioxides. Here k is in the reciprocal axes of the conventional cell."]}, "run_times": {"relaxation_and_ground_state": ["The learned potential PET-OMat, first guess at the structure, which DFT may not use (22 atoms): 14 s on 4 vCPUs (AMD EPYC).", "r²SCAN+U+rVV10 single point, 94 runs (spin-polarised): from 12 s (22 atoms, 12 k-points, light settings) to 18 min (22 atoms, 48 k-points, light settings) on 16 vCPUs, summing to 3.5 h.", "r²SCAN+U+rVV10 search for the lowest filling of the orbitals, 4 runs (22 atoms, spin-polarised, light settings): from 51 s (6 k-points) to 17 min (9 k-points) on 4 vCPUs, summing to 33 min.", "r²SCAN+U+rVV10 relaxation, unconverged (22 atoms, 36 k-points, spin-polarised, 30 steps): 50 min on 16 vCPUs (Intel Xeon).", "r²SCAN+U+rVV10 relaxation, with its SCF unconverged, 4 runs (spin-polarised): from 1.8 min (22 atoms, 45 k-points) to 32 min (22 atoms, 45 k-points, 17 steps) on 16 vCPUs, summing to 39 min.", "r²SCAN+U+rVV10 relaxation, 4 runs (spin-polarised): from 4.5 min (22 atoms, 72 k-points, 2 steps) to 47 min (22 atoms, 45 k-points, 28 steps) on 32 vCPUs, summing to 88 min.", "r²SCAN+U+rVV10 relaxation, 15 runs (spin-polarised): from 2.6 min (22 atoms, 45 k-points, 2 steps) to 53 min (22 atoms, 72 k-points, 11 steps) on 16 vCPUs, summing to 3.9 h.", "r²SCAN+U+rVV10 single point with band energies, 3 runs (22 atoms, spin-polarised): from 51 s (24 k-points, bands at 19 k-points) to 2.3 min (96 k-points, bands at 162 k-points) on 16 vCPUs (AMD EPYC), summing to 5.1 min.", "r²SCAN+U+rVV10+SOC single point with band energies (22 atoms, 24 k-points, bands at 19 k-points): 6.1 min on 16 vCPUs (AMD EPYC).", "Together these used 194 vCPU-hours."]}}